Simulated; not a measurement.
{"formula": "Zn2(AsO4)(OH)", "space_group": "Pnnm", "property": "lattice thermal conductivity", "of": {"temperature_K": 300}, "method": {"name": "the phonons' Boltzmann equation with three-phonon, four-phonon and isotope scattering, and wave-like tunnelling between branches, on forces from r²SCAN", "program": "The DFT code, phono3py 4.13 and FourPhonon 1.3, with our own scripts for the force constants", "known_error": "In our tests near 300 K, some in PBEsol, crystals that were too anharmonic for this method or had imaginary modes came out at 0.3 to 4 times the measured value."}, "notes": ["An element's sites are numbered in the order in which the structure lists them.", "Wavevectors q are in the reciprocal axes of the conventional cell.", "The remaining notes are on the crystal's structure and ground state.", "The gap in r²SCAN is typically 20 to 30% too narrow, by our tests."], "caution": "Some of these results are doubtful; see the notes after them.", "structure": {"cell": {"a": 8.304, "b": 8.513, "c": 6.056}, "sites": [["Zn", "4e", 0, 0, 0.248], ["Zn", "4g", 0.1356, 0.3654, 0], ["H", "4g", 0.2147, 0.0853, 0], ["As", "4g", 0.2494, 0.7453, 0], ["O", "4g", 0.1047, 0.6059, 0], ["O", "4g", 0.1072, 0.1288, 0], ["O", "4g", 0.4268, 0.6462, 0], ["O", "8h", 0.229, 0.8636, 0.2236]], "relaxed_in": "r²SCAN", "starting_structure": "a measured one from the Crystallography Open Database"}, "values": {"conductivity_W_per_m_K": null}, "ground_state": {"method": "r²SCAN", "program": "dft", "energy_above_hull_meV_per_atom": 0, "magnetic_order": "none"}, "notes_on_the_results": {"notes": ["The conductivity isn't settled, since the calculation gives its phonons a mean width of 8.8% of their frequencies, which is too wide for the method, whose limit is 8%. That width may be the method's error, since the crystal has stiff bonds, with phonons up to 3741 cm⁻¹, and where such bonds swing, as in a molecular ion, this method can overstate four-phonon scattering. Without four-phonon scattering, whose calculated rates are unsure once they are so high, the mean width would be 4.8%. The fitted force constants give no imaginary phonon.", "The solution itself came to 1.51 W/(m K), as a mean over directions. That and the figures below may be far off, and count as no values. In our tests, crystals that were too anharmonic mostly came out at 0.4 to 0.9 times their measured conductivities, but CuI at 4 times. The force constants were fitted to the forces in 40 randomly displaced supercells, with Born charges found by perturbation theory with r²SCAN.", "By direction, the solution came to 1.51 W/(m K) along a, 1.67 along b and 1.36 along c.", "The heat capacity is 2.46 MJ/(m³ K). In displacements as large as classical thermal motion's, the cubic forces are 17% of the harmonic ones. The strongest bonds set that figure, which says little of a loosely held atom. Over all the modes, most of which carry little heat, the phonons' widths are on average 8.8% of their frequencies, and would be 4.8% without four-phonon scattering. Four-phonon collisions make 24% of the scattering of those that carry the heat.", "Half of the heat is carried by phonons below 51 cm⁻¹, and nine tenths below 187, in a spectrum that reaches 3741 and whose widest gap runs from 919 to 3739. Half is carried by free paths of over 8.8 nm, in modes that hold 0.61% of the heat capacity. Half is carried by phonons that are faster than 2.4 km/s, and half by those that live longer than 2.6 ps. These medians follow whichever modes still carry the heat, so more scattering can raise them.", "By frequency, in steps of 50 cm⁻¹ from zero, the shares of the heat are 49, 26, 10, 5, 3, 1 and 2%, with 4% above 350. By branch, counted from the lowest at each wavevector, the first 6 carry 26, 20, 7, 3, 1 and 7%, and the other 102 together 37%.", "These are the 8 modes with the largest shares of the heat on this mesh of 125 wavevectors, each with its number of equivalent wavevectors, its frequency, speed and lifetime, and their joint share: branch 1 at q = (1/5, 1/5, 0), ×4, 29 cm⁻¹, 2.5 km/s, 19 ps, 6.2%; branch 1 at q = (1/5, 0, 0), ×2, 20 cm⁻¹, 2.4 km/s, 33 ps, 5.1%; branch 3 at q = (0, 1/5, 0), ×2, 46 cm⁻¹, 5.2 km/s, 4.8 ps, 3.5%; branch 2 at q = (1/5, 1/5, 0), ×4, 29 cm⁻¹, 2.5 km/s, 11 ps, 3.4%; branch 6 at q = (1/5, 1/5, 0), ×4, 62 cm⁻¹, 4.7 km/s, 3.2 ps, 3.4%; branch 3 at q = (1/5, 0, 0), ×2, 37 cm⁻¹, 4.5 km/s, 5.5 ps, 3.1%; branch 1 at q = (0, 0, 1/5), ×2, 27 cm⁻¹, 2.3 km/s, 13 ps, 3.1%; branch 2 at q = (0, 0, 1/5), ×2, 28 cm⁻¹, 2.7 km/s, 9.9 ps, 2.9%. The modes nearest Γ also stand for the longer waves that the mesh misses, so their shares, and those of the lowest frequencies, depend on the mesh. The four-phonon rates are sampled at random, so the lifetime and share of a mode that is scattered mostly that way can be far off.", "It would be 25% higher without four-phonon scattering, 1% higher with one isotope of each element, and the same by relaxation times, which treat every collision as resisting the flow. Tunnelling between modes gives 42% of it, or 0.63 W/(m K), which is left out of the shares of the heat above. Our own correction for the longest sound waves, which phono3py's mesh samples poorly, gives 10% of the conductivity. In grains of 100 nm, whose walls scatter every phonon, it is 1.39 W/(m K), or 92% as much. That includes 0.63 W/(m K) of tunnelling, which was calculated again with the walls' scattering added to the modes' widths. Of the heat in those grains, tunnelling aside, half is carried below 62 cm⁻¹ and nine tenths below 205, and the lowest three branches carry 47%. With tunnelling, the conductivity within such a grain is 1.36 W/(m K) along a, 1.54 along b and 1.27 along c. Tunnelling isn't calculated again for the mean values without four-phonon scattering and with one isotope of each element, but is held at 0.63 W/(m K).", "By the fitted force constants, the lowest optical mode at Γ is 39 cm⁻¹, with 57% of its kinetic energy on O (36% on O1 and 20% on O4), 26% on Zn (25% on Zn1) and 16% on As; and the lowest mode of the waves that double the cell, at q = (1/2, 0, 0), is 39 cm⁻¹, with 52% of its kinetic energy on O (35% on O1 and 16% on O4), 24% on As and 24% on Zn (14% on Zn2). Under 40 cm⁻¹ the fit can be off by tens of cm⁻¹, and can hide a weak instability. A mode can be low because its atoms are heavy, so these shares needn't show which atom is held most loosely.", "At 300 K its phonons are strongly damped. Heat then also shifts their frequencies, which is left out, and can change the value by a third or more. The widths and the four-phonon share may be too high, and the conductivity too low, since the crystal has stiff bonds, with phonons up to 3741 cm⁻¹, and where such bonds swing, as in a molecular ion, this method can overstate four-phonon scattering. Hydrogen's zero-point motion is large, and its effect on the force constants is left out. In our test, r²SCAN gave LiH 1.5 times its measured conductivity, and NaH 3 times a pressed pellet's.", "A separate calculation of its harmonic spectrum, by frozen waves, found no imaginary mode at its own wavevectors."]}, "run_times": {"this_property": ["Drawing of randomly displaced supercells: 3 s on 4 vCPUs (AMD EPYC).", "r²SCAN single point, 44 runs: from 8 s (108 atoms, 4 k-points) to 62 s (180 atoms, 4 k-points) on 16 vCPUs, summing to 13 min.", "r²SCAN DFPT permittivity and Born charges with their ground state (36 atoms, 54 k-points, further k-points of its own for the field's response): 43 s on 16 vCPUs (AMD EPYC).", "phono3py and FourPhonon, phonon Boltzmann transport with three-phonon scattering and randomly sampled four-phonon processes, after a fit of force constants to given forces (36 atoms, 125 three-phonon q-points): 6.7 min on 16 vCPUs (Intel Xeon).", "Together these used 5.4 vCPU-hours."]}}